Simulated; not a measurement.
{"formula": "SrAu2SiSe4", "space_group": "I222", "property": "piezoelectric response", "method": {"name": "r²SCAN+rVV10, from the Berry phases and stresses of strained cells, the Born charges and the vibrations at Γ, at 0 K, with the response to a field in r²SCAN", "program": "dft", "known_error": "In our tests of r²SCAN on three crystals like wurtzite, d₃₃ was 2 to 20% from the measured one, and a soft crystal's coefficients, or those whose electrons' and atoms' parts largely cancel, can be much further off."}, "notes": ["The coefficients are the independent ones of one domain, in Voigt's notation, with x along a and y in the plane of a and b. e is for a held strain, and d for a free crystal. Both change sign in the inverted crystal.", "The values leave out spin–orbit coupling."], "caution": "Some of these results are doubtful; see the notes after them.", "structure": {"cell": {"a": 6.576, "b": 7.699, "c": 8.185}, "sites": [["Sr", "2a", 0, 0, 0], ["Au", "4h", 0.5, 0.3099, 0], ["Si", "2d", 0, 0.5, 0], ["Se", "8k", 0.1938, 0.3285, 0.1693]], "relaxed_in": "r²SCAN+rVV10", "starting_structure": "a calculated one, made by putting other elements into a structure from the Materials Project or the Crystallography Open Database and relaxing it with the learned potential PET-OMat"}, "values": {"largest_longitudinal_e_C_per_m2": 0.6, "largest_longitudinal_d_pC_per_N": null, "largest_shear_d_pC_per_N": null, "size_of_hydrostatic_d_pC_per_N": 0.0, "largest_longitudinal_g_mV_m_per_N": 204, "largest_thickness_coupling_k2_percent": 5.0, "largest_shear_thickness_coupling_k2_percent": null, "largest_clamped_film_e31f_C_per_m2": 1.08, "largest_harvesting_figure_GPa": null, "e_C_per_m2": {"e14": 0.4, "e25": 0.13, "e36": 1.02}, "d_pC_per_N": null, "elastic_constants_GPa": {"C11": 83.4, "C12": 18.6, "C13": 33.2, "C22": 50.8, "C23": 24.8, "C33": 33.8, "C44": 6.6, "C55": 15.8, "C66": 8.5}}, "ground_state": {"method": "r²SCAN+rVV10", "program": "dft", "energy_above_hull_meV_per_atom": 49, "magnetic_order": "none"}, "notes_on_the_results": {"notes": ["Strain coefficients, for a free crystal, as calculated but too unsure to count: d₁₄ = 61.4, d₂₅ = 8.2 and d₃₆ = 121 pC/N.", "The longitudinal e is largest in size along (x, y, z) = (0.58, 0.58, 0.58), at +0.60 C/m². Of that, +0.21 comes from the electrons with the atoms held, and +0.39 from the atoms' shifts, to which the vibration at 23 cm⁻¹ (59% Sr, 24% Se and 17% Au, by kinetic energy) gives +0.29.", "A plate's most nearly longitudinal thickness vibration has a coupling k² of up to 5.0%, with the plate's normal along (x, y, z) = (0.47, 0.68, 0.56). Along it, the static permittivity with the cell held is 15.9, and the stiffness against stretching is 46 GPa. A shear thickness vibration's k² is too unsure to count as a result, since a small error in the forces would change it by more than a quarter.", "In a film that its substrate holds in the plane, the transverse coefficient e₃₁,f, which is the charge on its faces for a stretch in the plane, is up to 1.08 C/m² in size, with the film's normal along (x, y, z) = (0.49, 0.49, 0.73). With that normal, e₃₁,f is −1.08 C/m² for a stretch along (x, y, z) = (−0.67, 0.74, −0.05), against −0.20 for one across that. Of the −1.08, −0.25 comes from the electrons with the atoms held, and −0.83 from the atoms' shifts, to which the vibration at 23 cm⁻¹ (59% Sr, 24% Se and 17% Au, by kinetic energy) gives −0.68. Its square over the permittivity is too unsure to count as a result, since a small error in the forces would change that by more than a quarter.", "The strain coefficients d are too unsure to count one by one, since together they would change by more than a quarter with C₁₁, C₂₂, … C₆₆ each 1 GPa stiffer and the vibrations stiffer by their likely error. Most of that change comes from the vibrations, the lowest of which is at 23 cm⁻¹. So stiffened, the largest longitudinal d would be 25.6 pC/N and the largest shear coefficient would be 77.5 pC/N. A plate's largest voltage coefficient g is less sensitive, and is 204 mV m/N in size, with the field along (x, y, z) = (0.56, 0.71, 0.43). The crystal isn't polar, so an equal pressure on all sides gives no polarisation.", "Those oversensitive figures came out as follows: the shear k² 26.2%, e₃₁,f²/ε 6.5 GPa, the largest longitudinal d 36.6 pC/N and the largest shear coefficient 120.7 pC/N.", "The remaining notes are on the crystal's structure and ground state.", "At its size, the gap in r²SCAN+rVV10 is typically 20 to 40% too narrow, by our tests, and can be under half the real one."]}, "run_times": {"this_property": ["r²SCAN+rVV10 finite-difference Γ-point phonons with their ground state (8 atoms, 108 k-points): 5.2 min on 4 vCPUs (Intel Xeon 6975P-C).", "r²SCAN+rVV10 finite-difference Γ-point phonons with their ground state (8 atoms, 500 k-points): 4.2 min on 16 vCPUs (AMD EPYC).", "r²SCAN DFPT permittivity and Born charges with their ground state (8 atoms, 108 k-points, further k-points of its own for the field's response): 81 s on 4 vCPUs (Intel Xeon 6975P-C).", "r²SCAN+rVV10 single point with Berry-phase polarisation, 7 runs (8 atoms, 5×5×5 k-mesh): 12 to 25 s each on 4 vCPUs, summing to 2.0 min.", "Together these used 1.7 vCPU-hours."]}}